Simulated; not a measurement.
{"formula": "La4CTe", "space_group": "C2/c", "property": "Bader charges", "method": {"name": "r²SCAN, with Bader's analysis of the density", "program": "our DFT code", "known_error": "In our tests on over 100 crystals, our DFT code's and VASP's mean charges of an element differed by 0.01 e in the median, and by about 0.3 e at most, in perchlorates, where our DFT code's match a calculation with all the electrons."}, "notes": ["Sites are numbered by element in the order of the structure's list, and are given only where an element's atoms differ by 0.05 e or more.", "A Bader charge is not an oxidation state: in a salt it's usually smaller, and in an alloy it also counts how the atoms share the space.", "Our own script averages the atoms' charges, and gives any maximum of the density on a bond between two like atoms of a non-metal or metalloid to those atoms.", "Electrons between the atoms, as in an electride, count as an atom's unless the density has a maximum there.", "The values leave out spin–orbit coupling."], "caution": "The crystal's structure or ground state is in some doubt; see the notes after the results.", "structure": {"cell": {"a": 8.762, "b": 14.943, "c": 6.714, "beta": 121.65}, "sites": [["La", "8f", 0.1243, 0.2022, 0.1528], ["La", "8f", 0.2119, 0.0486, 0.7004], ["C", "4e", 0, 0.0646, 0.25], ["Te", "4e", 0, 0.6165, 0.25]], "relaxed_in": "r²SCAN", "starting_structure": "a calculated one from the Alexandria database"}, "values": {"mean_charges_e": {"La": 0.89, "C": -2.02, "Te": -1.56}, "charges_of_unlike_sites_e": {"La1": 0.61, "La2": 1.18}, "mean_basin_volumes_Å3": {"La": 31.1, "C": 18.7, "Te": 44.2}}, "ground_state": {"method": "r²SCAN", "program": "our DFT code", "energy_above_hull_meV_per_atom": 66, "magnetic_order": "ferromagnetic", "kind_of_order_is_decided_in_this_method": false}, "notes_on_the_results": {"notes": ["The remaining notes are on the crystal's structure and ground state.", "The magnetic order is undecided, since a rougher run with opposed spins, which are slight within the atomic spheres, ended near or below parallel spins and wasn't followed up. DFT often gives a metal weak moments that the real one lacks, so this one's may not be real."]}, "run_times": {"this_property": ["Our DFT code, r²SCAN single point with Bader charges (12 atoms, 240 k-points, spin-polarised): 94 s on 16 vCPUs (AMD EPYC)."]}}